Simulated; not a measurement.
{"step": "Mo((CH3)3CN)2(N(CH3)2)2* → Mo((CH3)3CN)(N(CH3)2)2* + (CH3)3CN*", "face": "hexagonal MoSi₂(10-11)", "about": "Part of a network of reactions for the thermal atomic layer deposition of MoSi2 on itself. The slab was cut from the crystal at rev-vdW-DF2's lattice (a = 4.612, c = 6.600 Å), and is 6.8 Å thick, with its lowest 45% of atoms held and Si outermost. In rev-vdW-DF2 it had the lowest surface energy, by only 0.7%, of 24 endings of 6 low-index faces that aren't polar, each in its smallest cell, at chemical potentials midway between those of the film's equilibria with its two neighbouring solids. In rev-vdW-DF2's tests of this slab with Cl, CO and an adatom, a finer k-mesh than the energies' moved an energy of adsorption by up to 0.02 eV (1.5%), a wider cell (where the site was the same) by 0.02 eV (1.3%), and more held layers by 0.03 eV (2.0%), where the percentages are of those energies' mean size. The solid MoSi2 of a cycle's reactions is the usual form, against which this one's static energy is +0.028 eV an atom in rev-vdW-DF2. The film is taken to be this form of the crystal, though it may grow in another, or be amorphous.", "method": "Plane-wave PAW DFT in our DFT code. rev-vdW-DF2 made the structures and vibrations, from starts that learned potentials proposed, and r²SCAN+rVV10, optB88-vdW and RPBE are single points on those structures. optB88-vdW is close kin to rev-vdW-DF2, so their agreement shows little, and RPBE has no dispersion, so it binds large fragments too weakly. A star marks what is adsorbed. Each fragment is alone in its cell on a clean face, where a film that grows is crowded and rough. Energies are electronic, with no zero-point energy unless they say so. The slab is Mo30Si70, with its lowest 45 atoms held, in a cell of 1.78 nm² by 25 Å, with a dipole correction. Its k-mesh is 2×2 shifted for structures and 2×2 shifted for energies, which are extrapolated from a Gaussian smearing of 0.2 eV. Each energy had a search for lower electronic states. rev-vdW-DF2's also tested for a magnet, and the other methods have spin only where it found one. Wavenumbers are with the slab held still, so by the reduced mass the stretch of a bond to one of its atoms is too low, by up to about half where that atom is much the lighter. Reactants and products are each at their lowest found, and apart, from runs that aren't among those timed here. For a metal complex that any cycle doses, a whole silane, H2, O2, O3 and N2O, that is only among the forms in which it lands from the gas. Free molecules and solids were relaxed in rev-vdW-DF2 too, in cells and meshes of their own, and each method has one cutoff for them and the slab. Atoms count as bonded within 1.22 times the sum of their covalent radii plus 0.1 Å, and hollows of different stacking aren't told apart.", "search": "The learned potential PET-MAD began 18 scans and 40 guesses with the bonds half made, and refined the lowest, which it also tried at 24 other places. Another learned potential climbed from 32 copies of the lowest tops. DFT tried 1 of the lowest paths, and a lower one may exist. Moves between sites and conformers are taken to be faster than the step. One calculator jumped between all these structures, which is the likely cause of any warning on its trajectory's energy.", "known_errors": ["Against 15 barriers of small molecules on Ru, Rh, Ir and NiAl, derived from measurements (three are those of functionals that match molecular beams, one of them RPBE), the mean absolute error was 0.41 eV (46% of the mean size) in rev-vdW-DF2, 0.50 (55%) in r²SCAN+rVV10, 0.35 (39%) in optB88-vdW and 0.16 (18%) in RPBE. On average rev-vdW-DF2 put the 7 from the gas 0.56 eV (77%) too low, the 5 splittings on the surface 0.29 eV (31%) too low and the 3 recombinations 0.28 eV (22%) too high. In rev-vdW-DF2, 29 differences between them of over 0.2 eV (0.87 on average) were 58% off, and 86% had the right sign. So rev-vdW-DF2 missed our pass mark (0.2 eV and 25%, with differences under 50% off and 85% right in sign). RPBE met it. Trends between faces are barely tested. No measured case had a halogen, a precursor or a large ligand, or was on Mo or a silicide.", "In all 26 whole reactions that were checked against tabulated enthalpies (of metal halides, carbonyls and RuO₄), all four methods put the way from the gaseous precursor to the film too far uphill, by a mean 1.6 to 1.9 eV a molecule (47% to 57% of the mean size). Their spread doesn't show this error, and how it's shared among the steps is unknown.", "A random 162 steps were searched again on PET-MAD alone, about three times as hard and from another seed. In rev-vdW-DF2 its top was over 0.1 eV lower (about 14% of a typical barrier) in 24, and that much higher in 11. Only 10 of the lower ones were converged saddles that lead to the products, and those were at most 0.5 eV lower.", "As a test of the program alone, VASP made r²SCAN+rVV10 single points on the same structures for 1099 steps of smaller fragments without spin. Its barriers differed from our DFT code's by a mean 0.004 eV (0.6% of their mean size), and by at most 0.03."], "outcome": "The top is a saddle that was converged on DFT's forces, with a negative curvature along its mode. DFT relaxations from its two sides gave the structures before and after it. Those could stop at 0.05 eV/Å, so either may be a shelf and no true minimum.", "top_above_the_reactants_eV": {"rev-vdW-DF2": 0.64, "r²SCAN+rVV10": 0.44, "optB88-vdW": 0.67, "RPBE": 1.02, "range": "0.58 eV, 84% of their mean size (0.23 eV without RPBE)"}, "top_above_the_free_molecule_eV": {"rev-vdW-DF2": -1.7, "r²SCAN+rVV10": -2.37, "optB88-vdW": -1.74, "RPBE": 1.92, "range": "4.29 eV, 222% of their mean size (0.67 eV without RPBE)", "signs": "differ, but only by RPBE's"}, "reaction_energy_eV": {"rev-vdW-DF2": -1.47, "r²SCAN+rVV10": -1.6, "optB88-vdW": -1.4, "RPBE": -1.49, "range": "0.20 eV, 13% of their mean size (0.20 eV without RPBE)", "signs": "agree"}, "rates": {"about": "By transition-state theory, at kT/h over the highest in free energy of the top and the two sides, with no tunnelling, diffusion or count of equivalent paths. Where two fragments meet, a constant is per site, and is to be multiplied by both coverages. The adsorbate's atoms vibrate harmonically on a rigid slab, with imaginary modes and those under 50 cm⁻¹ raised to that, which understates the entropy of what is loosely bound.", "°C": [200, 300, 400], "forward": {"rev-vdW-DF2_zero_point_change_to_the_top_eV": -0.08, "rev-vdW-DF2_prefactor_over_the_top_at_300_°C_per_s": "1.8e+12", "log10_rate_constant_per_s": {"rev-vdW-DF2": [6.2, 7.3, 8.1], "r²SCAN+rVV10": [8.4, 9.1, 9.6], "optB88-vdW": [6.0, 7.1, 7.9], "RPBE": [2.2, 4.0, 5.2], "range": [6.2, 5.1, 4.4], "range_without_RPBE": [2.4, 2.0, 1.7]}}, "backward": {"rev-vdW-DF2_zero_point_change_to_the_top_eV": -0.01, "rev-vdW-DF2_prefactor_over_the_top_at_300_°C_per_s": "7.5e+11", "log10_rate_constant_per_s": {"rev-vdW-DF2": [-10.5, -6.6, -3.9], "r²SCAN+rVV10": [-9.8, -6.0, -3.3], "optB88-vdW": [-10.0, -6.2, -3.5], "RPBE": [-14.7, -10.1, -6.8], "range": [4.9, 4.1, 3.5], "range_without_RPBE": [0.7, 0.6, 0.6]}}, "from_the_gas": {"about": "Of an ideal gas that is trapped at every collision, and then either leaves or takes this step, on 15 sites a nm².", "collisions_per_site_and_s_at_10_Pa": [4500.0, 4100.0, 3700.0], "log10_chance_per_collision": {"rev-vdW-DF2": [0.0, 0.0, -0.1], "r²SCAN+rVV10": [0.0, 0.0, 0.0], "optB88-vdW": [0.0, 0.0, -0.1], "RPBE": [-33.0, -29.2, -26.5], "range": [33.0, 29.2, 26.5], "range_without_RPBE": [0.0, 0.0, 0.1]}}}, "in_rev-vdW-DF2": {"apart": {"Mo((CH3)3CN)2(N(CH3)2)2*": "Mo to 1 Mo and 4 Si; N to 1 Si (×3)", "Mo((CH3)3CN)(N(CH3)2)2*": "Mo to 1 Mo and 4 Si; N to 1 Si (×2)", "(CH3)3CN*": "N to 1 Mo and 2 Si"}, "along_the_path": {"before": {"eV_against_the_top_on_the_structures_mesh": -0.21, "parting_Mo1–N15_Å": 2.11, "bonded": "Mo to 1 Mo and 3 Si; N to 1 Si (×2); N to 1 Mo and 1 Si"}, "top": {"eV_against_the_top_on_the_structures_mesh": 0.0, "parting_Mo1–N15_Å": 2.72, "bonded": "Mo to 1 Mo and 3 Si; N to 1 Si (×2); N to 1 Mo and 1 Si"}, "after": {"eV_against_the_top_on_the_structures_mesh": -0.92, "parting_Mo1–N15_Å": 3.72, "bonded": "Mo to 1 Mo and 3 Si; N to 2 Si; N to 1 Mo and 1 Si; N to 1 Si"}}, "at_the_top": {"bonds_to_the_slab_Å": {"Mo1–Si(s)": [2.5, 2.71, 2.72], "Mo1–Mo(s)": [2.88], "N15–Si(s)": [1.7], "N29–Si(s)": [1.78], "N29–Mo(s)": [2.33], "N43–Si(s)": [1.82]}, "own_bonds_Å": {"C2–C6": 1.53, "C6–C7": 1.54, "C6–C11": 1.54, "C6–N15": 1.5, "C16–C20": 1.53, "C20–C21": 1.53, "C20–C25": 1.53, "Mo1–N29": 2.17, "C20–N29": 1.56, "Mo1–N34": 2.01, "C30–N34": 1.46, "N34–C35": 1.46, "Mo1–N43": 2.38, "C39–N43": 1.48, "N43–C44": 1.48}, "bader_charge_e": -2.24, "bader_charges_e": {"Mo1": 1.21, "C2": 0.03, "C6": 0.34, "C7": 0.0, "C11": 0.02, "N15": -1.52, "C16": -0.01, "C20": 0.28, "C21": 0.01, "C25": 0.03, "N29": -1.5, "C30": 0.33, "N34": -1.0, "C35": 0.32, "C39": 0.29, "N43": -1.37, "C44": 0.29}, "work_function_eV": {"clean": 5.08, "with_it": 3.8}, "d_band_centre_of_the_bonded_atoms_when_clean_eV": -0.1, "moment_of_the_cell_μB": 0.75, "largest_move_of_a_slab_atom_Å": 0.39, "wavenumbers_cm-1": "32 62 70 75 83 92 107 119 131 141 152 160 164 172 176 191 204 209 211 223 233 239 249 256 262 270 274 279 284 291 298 308 330 354 367 373 389 391 424 428 441 448 464 497 519 524 527 604 617 750 774 812 883 888 889 891 904 914 920 930 954 991 1002 1005 1007 1009 1010 1038 1070 1088 1108 1119 1124 1130 1142 1180 1189 1197 1202 1204 1207 1326 1336 1338 1345 1365 1368 1377 1382 1396 1404 1409 1410 1413 1415 1419 1421 1423 1426 1430 1431 1433 1436 1436 1441 1443 1446 1452 1459 1463 1468 2868 2879 2894 2899 2904 2913 2917 2928 2932 2943 2956 2960 2964 2965 2987 2990 2995 2997 3004 3005 3009 3016 3019 3029 3032 3035 3043 3064 3069 3108", "structure_Å": "Mo1 0.00 0.00 1.33; C2 0.78 -2.89 4.05; H3 0.95 -3.63 4.85; H4 1.33 -1.98 4.33; H5 -0.29 -2.68 4.02; C6 1.26 -3.47 2.72; C7 0.49 -4.78 2.49; H8 0.84 -5.32 1.60; H9 -0.59 -4.61 2.38; H10 0.63 -5.45 3.36; C11 2.76 -3.82 2.83; H12 3.10 -4.32 1.91; H13 3.38 -2.93 2.98; H14 2.93 -4.51 3.67; N15 1.07 -2.49 1.60; C16 4.42 0.94 2.07; H17 4.76 1.65 1.30; H18 4.80 1.33 3.03; H19 4.87 -0.05 1.91; C20 2.89 0.90 2.17; C21 2.43 2.34 2.44; H22 2.30 2.51 3.52; H23 1.48 2.56 1.95; H24 3.17 3.07 2.07; C25 2.62 -0.01 3.37; H26 3.03 -1.01 3.17; H27 1.55 -0.12 3.57; H28 3.11 0.40 4.26; N29 2.12 0.30 0.96; C30 -0.71 2.55 3.07; H31 -1.80 2.69 3.24; H32 -0.44 3.12 2.17; H33 -0.18 2.98 3.94; N34 -0.39 1.13 2.94; C35 -0.68 0.47 4.21; H36 -0.71 -0.62 4.09; H37 0.12 0.70 4.94; H38 -1.63 0.82 4.66; C39 -3.22 0.08 2.41; H40 -4.24 -0.27 2.14; H41 -3.12 0.02 3.50; H42 -3.11 1.12 2.09; N43 -2.21 -0.78 1.75; C44 -2.38 -2.17 2.21; H45 -2.24 -2.21 3.30; H46 -1.64 -2.82 1.73; H47 -3.39 -2.55 1.98; Mo(s) 1.21 1.05 -1.06; Si(s) -0.24 -1.11 -1.13; Si(s) -2.27 -0.58 -0.06; Si(s) -1.09 1.80 -0.02; Si(s) 1.17 -3.02 -0.02; Si(s) 2.94 -0.96 0.01"}}, "notes": ["Whatever has over nine atoms other than H is in a wider cell than the rest. Each energy is taken against its own cell's clean slab.", "In RPBE the reactant lies above the free molecule at this structure, so that method's rates here mean little."], "doubts": ["Some of these results are doubtful; see the notes after them."], "notes_on_the_results": {"doubts": ["On a rigid slab the saddle has no imaginary mode, so its lowest one is left out of the rates."]}, "run_times": ["a search for a fragment's poses with the learned potential PET-MAD (147 atoms): 3,302 s on 16 vCPUs (AMD EPYC).", "a search for a step's saddles with the learned potential PET-MAD (147 atoms): 2,922 s on 16 vCPUs (Intel Xeon).", "rev-vdW-DF2 search for a saddle and its ends in our DFT code, with the learned potential PET-MAD choosing the steps (147 atoms): 1,717 s on 16 vCPUs (AMD EPYC).", "rev-vdW-DF2 relaxation of a slab in our DFT code (100 atoms): 159 s on 16 vCPUs (Intel Xeon).", "rev-vdW-DF2 single point on a slab in our DFT code, with a search for lower electronic states, 3 runs (100 to 147 atoms): 22 to 393 s each on 16 vCPUs (AMD EPYC, Intel Xeon).", "r²SCAN+rVV10 single point on a slab in our DFT code, with a search for lower electronic states, 2 runs (100 to 147 atoms): 117 to 732 s each on 16 vCPUs (AMD EPYC, Intel Xeon).", "optB88-vdW single point on a slab in our DFT code, with a search for lower electronic states, 2 runs (100 to 147 atoms): 34 to 118 s each on 16 vCPUs (AMD EPYC).", "RPBE single point on a slab in our DFT code, with a search for lower electronic states, 2 runs (100 to 147 atoms): 27 to 139 s each on 16 vCPUs (AMD EPYC).", "searches for saddles and their ends with a learned potential, and not DFT (147 atoms): 43 s on one shared H100.", "rev-vdW-DF2 force constants of an adsorbate by finite differences in our DFT code, 8 runs (147 atoms): 1,225 to 4,942 s each on 16 vCPUs (AMD EPYC, Intel Xeon)."]}